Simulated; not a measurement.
{"formula": "ZrSiO4", "space_group": "I4_1/amd", "property": "spin–orbit splittings at the band edges", "method": {"name": "r²SCAN with spin–orbit coupling", "program": "dft", "known_error": "In our tests on 11 semiconductors with no atom heavier than tellurium, r²SCAN's split-off energies were typically 5% under the measured ones (in Carrier and Wei, arXiv:cond-mat/0403409), while its gaps are usually too narrow, and its spin splittings have had only one test against measurement (Sakano et al., arXiv:1205.3005)."}, "notes": ["The bands, and so the gap, were made self-consistent with spin–orbit coupling, with no atom moved.", "The crystal has an inversion, which with time reversal keeps every level twofold, so no band's spins are split.", "Coordinates of k are in the reciprocal axes of the conventional cell.", "The remaining notes are on the crystal's structure and ground state.", "The gap in r²SCAN is typically 20 to 30% too narrow, by our tests."], "values": {"r²SCAN_gap_without_the_coupling_eV": 5.24, "r²SCAN_gap_with_the_coupling_eV": 5.24, "valence_top_at": "near k = (0, 0, 0.13)", "conduction_bottom_at": "near k = (0.42, 0.42, 0.48)", "valence_spin_splitting_meV": 0, "valence_spin_splitting_coefficient_α_eV_Å": 0, "conduction_spin_splitting_meV": 0, "conduction_spin_splitting_coefficient_α_eV_Å": 0}, "measured": ["The measured band gap is about 7.1 eV, at 10 or 300 K, by synchrotron-excited luminescence spectroscopy, on natural single crystals, taken here to be of the form with space group I4_1/amd (Shchapova et al., Geology of Ore Deposits, 2010).", "A measured gap includes the effects of vibrations and of spin–orbit coupling, which usually narrow it, and an optical one is lower again by the exciton's binding. Where the gap is indirect, a value that isn't said to be direct or indirect may be the lowest direct gap.", "Measured: band gap 7.1 eV (estimate from synchrotron-excited luminescence spectra).", "Measured: band gap 6.5 eV (body-centred tetragonal, approximate)."], "structure": {"origin_choice": 2, "cell": {"a": 6.624, "c": 5.988}, "sites": [["Zr", "4a", 0, 0.75, 0.125], ["Si", "4b", 0, 0.25, 0.375], ["O", "16h", 0, 0.066, 0.1959]], "relaxed_in": "r²SCAN", "starting_structure": "a measured one from the Crystallography Open Database"}, "ground_state": {"method": "r²SCAN", "program": "dft", "energy_above_hull_meV_per_atom": 0, "magnetic_order": "none"}, "notes_on_the_results": {"notes": ["Without the coupling, neither edge is a threefold level that lies clear of the other bands, so no split-off energy is given."]}, "run_times": {"this_property": ["r²SCAN+SOC single point with band energies (12 atoms, 4×4×4 k-mesh, with a search for the band edges): 77 s on 16 vCPUs (Intel Xeon)."]}}